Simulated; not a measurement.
{"formula": "LaYO2Te", "space_group": "I4mm", "property": "effective masses", "method": {"name": "r²SCAN without spin–orbit coupling or phonons, as the bare bands' conductivity masses, averaged over each edge's carriers at 300 K", "program": "The DFT code and BoltzTraP2 26.3.1"}, "notes": ["A carrier's mass is the harmonic mean over directions.", "The distance to the next band is the least at one k-point, among the states within 0.1 eV of the edge.", "Spin–orbit coupling on its heavy atoms can change the masses markedly.", "Values are capped at 50 mₑ. A heavier mass is only rough, and the interpolation's noise can make it far too light.", "Coordinates of k are in the reciprocal axes of the conventional cell.", "The remaining notes are on the crystal's structure and ground state.", "The gap in r²SCAN is typically 20 to 30% too narrow, by our tests."], "caution": "Some of these results are doubtful; see the notes after them.", "values": {"electron_mass_mₑ": 3.5, "electron_masses_by_direction_mₑ": {"in the ab plane": 2.4, "along c": "over 50"}, "electron_density_of_states_mass_mₑ": 7.1, "effective_density_of_conduction_states_at_300_K_per_cm3": 4.7e+20, "conduction_bottom_at": "zone-boundary point k = (0.5, 0.5, 0.5)", "distance_to_the_next_conduction_band_eV": 0.96, "hole_mass_mₑ": 0.55, "hole_masses_by_direction_mₑ": {"in the ab plane": 0.38, "along c": 3.7}, "hole_density_of_states_mass_mₑ": 3.1, "effective_density_of_valence_states_at_300_K_per_cm3": 1.4e+20, "valence_top_at": "near k = (0.38, 0, 0)", "distance_to_the_next_valence_band_eV": 0.94}, "structure": {"cell": {"a": 4.024, "c": 12.85}, "sites": [["La", "2a", 0, 0, 0], ["Y", "2a", 0, 0, 0.3224], ["O", "4b", 0, 0.5, 0.4023], ["Te", "2a", 0, 0, 0.6629]], "relaxed_in": "r²SCAN", "starting_structure": "a calculated one from the Alexandria database"}, "ground_state": {"method": "r²SCAN", "program": "dft", "energy_above_hull_meV_per_atom": 21, "magnetic_order": "none"}, "notes_on_the_results": {"notes": ["Electrons, whose edge lies at the zone-boundary point k = (0.5, 0.5, 0.5): 2.38 mₑ in the ab plane and 84 along c, with a harmonic mean of 3.52. Their density-of-states mass, with all bands and valleys, is 7.07 mₑ. At the edge's own wavevector, the next band lies 1.26 eV higher. Among the states within 0.1 eV of the edge, that vertical distance falls to about 0.96 eV.", "With spin–orbit coupling the valence top is at Γ, so the holes' masses may differ from these."], "on_the_method": {"known_error": "We have no test on bands as narrow as its electrons', whose masses depend strongly on the functional, and whose real carriers often hop as small polarons, while in our tests the holes' masses of nine semiconductors were 13% off HSE06's."}}, "run_times": {"this_property": ["r²SCAN single point with band energies, 7 runs (5 atoms, 100 k-points): from 7 s (bands at 1 k-point) to 24 s (bands at 320 k-points) on 4 vCPUs (AMD EPYC), summing to 1.9 min.", "BoltzTraP2, band interpolation and Boltzmann transport (5 atoms, 3 bands, 778 irreducible k-points): 30 s on 4 vCPUs (Intel Xeon).", "Together these used 9.6 vCPU-minutes."]}}